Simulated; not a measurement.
{"formula": "Na4Au2BiP", "space_group": "Amm2", "property": "Bader charges", "method": {"name": "r²SCAN, with Bader's analysis of the density", "program": "our DFT code", "known_error": "In our tests on over 100 crystals, our DFT code's and VASP's mean charges of an element differed by 0.01 e in the median, and by about 0.3 e at most, in perchlorates, where our DFT code's match a calculation with all the electrons."}, "notes": ["A Bader charge is not an oxidation state: in a salt it's usually smaller, and in an alloy it also counts how the atoms share the space.", "Our own script averages the atoms' charges, and gives any maximum of the density on a bond between two like atoms of a non-metal or metalloid to those atoms.", "The values leave out spin–orbit coupling.", "The remaining notes are on the crystal's structure and ground state.", "The ground state's two gaps alone don't show whether spin–orbit coupling has inverted the bands.", "Without spin–orbit coupling, the gap in r²SCAN of a compound of Pb, Bi or Po can be far wider than the real one, as it is in PbTe and Bi₂Te₃.", "With spin–orbit coupling a gap in r²SCAN is usually too narrow, unless the bands are inverted, so it needn't be nearer the real one than the gap without."], "structure": {"cell": {"a": 5.776, "b": 9.06, "c": 7.382}, "sites": [["Na", "4d", 0, 0.1745, 0], ["Na", "4e", 0.5, 0.1866, 0.3028], ["Au", "4c", 0.2499, 0, 0.6931], ["Bi", "2a", 0, 0, 0.371], ["P", "2b", 0.5, 0, 0.9512]], "relaxed_in": "r²SCAN", "starting_structure": "a calculated one from the Open Quantum Materials Database"}, "values": {"mean_charges_e": {"Na": 0.82, "Au": -0.62, "Bi": -1.04, "P": -0.99}, "mean_basin_volumes_Å3": {"Na": 10.5, "Au": 32.8, "Bi": 49.2, "P": 36.4}}, "ground_state": {"method": "r²SCAN", "program": "our DFT code", "energy_above_hull_meV_per_atom": 18, "magnetic_order": "none"}, "run_times": {"this_property": ["Our DFT code, r²SCAN single point with Bader charges (8 atoms, 200 k-points): 33 s on 4 vCPUs (Intel Xeon)."]}}